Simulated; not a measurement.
{"formula": "GeTe", "space_group": "R3m", "property": "point defect", "of": {"defect": "Zr on Ge's site"}, "method": {"name": "r²SCAN+rVV10 supercell at one k-point, searched from several starting structures in PBEsol, corrected for its size, and set against HSE06's band edges, with the energies of the states that are stable or nearly so from a larger supercell of 100 atoms", "program": "VASP 6.6.1, with our DFT code for the band edges and the permittivity, and pydefect 0.10.1 for the correction", "known_error": "Twenty-nine levels of Ti to Cu, nearly all in tetrahedral semiconductors, were 0.2 eV from measured ones on average, but both in gaps of over 3.5 eV were 0.8 too high; formation energies were 0.5 eV off for Schottky and Frenkel pairs, nearly all in halides, and a like calculation of neutral oxygen vacancies was 0.8 eV off; those tests had no larger supercell and no 4d or 5d guest. This method failed a later check on impurities in Ge, which was that check's only host with a gap under 1 eV. It missed 7 of 21 measured levels, and we allowed at most a fifth. With each missed one put at a band edge, it was off by 24% of the gap on average, and a guess of mid-gap by 23%. That leaves out 9 more, which it hadn't settled or hadn't been run for."}, "notes": ["Charges from +2 to 0 were calculated, in a supercell of 50 atoms whose images lie 10.8 Å apart. There, at one mean-value k-point, away from Γ, VASP relaxed 13 defect structures with PBEsol, and then, with r²SCAN+rVV10, the best at each charge that the defect held. A relaxation stops, often at its first step in the second functional, once it is predicted to gain under 4 meV more in the first or 8 meV in the second, and that gain is counted. One that runs out of steps may have up to 50 meV left. The size correction (after Kumagai and Oba) uses a static permittivity of 39 to 104 by axis.", "Where Zr has a partly filled d or f shell, its levels are less sure, since r²SCAN misplaces such a shell.", "Each charge's spin was chosen at a k-point that splits degenerate levels, and in PBEsol unless another came close there, so a higher one may be the true one. Only the nearest neighbours are listed, so longer bonds may be left out.", "The remaining notes are on the crystal's structure and ground state.", "A real form can lie above another if it is made at high pressure or temperature. DFT can also misrank two forms, as r²SCAN puts rutile above anatase, and hcp Co above bcc.", "Without spin–orbit coupling, a narrow gap in r²SCAN+rVV10 of a compound of Sb, Te, Hg or Tl can be too wide as well as too narrow."], "caution": "Some of these results are doubtful; see the notes after them.", "values": {"host_band_gap_eV": 0.73, "stable_charges": [2, 1, 0], "further_charges_may_be_stable": true, "transition_levels": [{"charges": "+2/+1", "above_valence_band_eV": 0.53, "below_conduction_band_eV": 0.19}, {"charges": "+1/0", "above_valence_band_eV": null, "below_conduction_band_eV": null}], "formation_energy_with_fermi_level_at_valence_band_top_eV": {"+2": 1.27, "+1": 1.8, "0": null}, "formation_energy_with_fermi_level_in_mid_gap_eV": 2.0, "growth_for_these_energies": {"favours_the_defect": "most", "chemical_potentials_from_elements_at_0_K_eV": {"Zr": -3.25, "Ge": 0.0}, "in_equilibrium_with": ["elemental Ge", "solid ZrGeTe₄ from the Materials Project"]}, "unpaired_electrons": {"+2": 0, "+1": 1}, "capture_of_a_carrier": {"charge_before": 1, "captures": "hole", "zero_phonon_line_eV": 0.53, "relaxation_energy_eV": 0.1, "mean_phonon_energy_meV": 13, "huang_rhys_factor": 7.5, "classical_barrier_to_nonradiative_capture_eV": 0.48, "emission_peak_if_radiative_eV": 0.43, "emission_width_at_300_K_eV": 0.17}}, "structure": {"cell": {"a": 4.172, "c": 10.81}, "sites": [["Ge", "3a", 0, 0, 0], ["Te", "3a", 0, 0, 0.4677]], "relaxed_in": "r²SCAN+rVV10", "starting_structure": "a calculated one from the Materials Project"}, "ground_state": {"method": "r²SCAN+rVV10", "program": "our DFT code", "energy_above_hull_meV_per_atom": 24, "magnetic_order": "none"}, "notes_on_the_results": {"notes": ["Aligned by the mean electrostatic potential, HSE06's valence-band top lies 0.09 eV below r²SCAN+rVV10's, and its conduction-band bottom 0.12 eV above r²SCAN+rVV10's, whose gap is 0.52 eV with the supercell's settings. These values leave out spin–orbit coupling, which narrows the ground state's gap by 0.08 eV. Unless it is said below, a deep level stays put while those edges move, so its depth changes by that edge's shift.", "With r²SCAN+rVV10, VASP also relaxed the states that are stable or nearly so in a larger supercell, of 100 atoms whose images lie 14.0 Å apart, and corrected them likewise. That changed their energies by −0.29 eV at +2 and −0.26 eV at +1. The results include those changes, while the structures, the relaxation that follows a capture and any other state's energy are the first cell's. Counting from the valence-band top, the first cell alone gave (+2/+1) at 0.50 eV; (+1/0) not settled. A still larger cell might move the formation energy by up to as much again, either way.", "The level (+1/0) isn't given: a further electron may well be held like the one before it, but this method can't show how deeply. It isn't known whether the defect can turn negative.", "At a charge of +2, it has 6 Te at 2.93 to 2.99 Å, where Ge had 6 Te at 2.81 to 3.23 Å, and lies 0.4 Å off the site. At a charge of +1, with one unpaired electron and 69% of the atoms' spin on one Zr, it has 6 Te at 2.92 to 3.02 Å, where Ge had 6 Te at 2.81 to 3.23 Å, and lies 0.3 Å off the site.", "At a charge of +1 the defect can capture a hole from the valence-band top, which frees 0.53 eV. The atoms then move, by 2.5 amu^½ Å in mass-weighted distance, and give 0.10 eV to phonons, so the emission peaks at 0.43 eV. By the forces that set off that motion, the phonons' mean energy is 13 meV, and so the Huang–Rhys factor is 7.5. That makes the band 0.08 eV wide at half its height in the cold, and 0.17 eV at 300 K. The two states' parabolas cross 0.48 eV up, which is the classical barrier to capture without light. Any error in HSE06's gap passes into these energies. Stiff modes rule the phonons' mean energy, so the Huang–Rhys factor is a lower bound. This isn't the light of a transition within Zr's own d or f shells, which wasn't calculated. In our tests in GaN, this method's emission peaks were 0.15 to 0.9 eV too low.", "These further numbers aren't settled. By r²SCAN+rVV10's own states, at +2, +1 and 0, (+1/0) lies 0.66 eV inside the conduction band. A carrier in a wide orbital is counted from its band edge there, and moves with it from r²SCAN to HSE06. The energy of so spread an electron depends on the cell. At its one k-point, the perfect crystal's lowest empty level lies 0.35 eV above the conduction-band bottom.", "These numbers aren't settled, and are only for information. With the Fermi level at the valence-band top, the formation energy came out at 2.53 eV or less at a charge of 0. A bound isn't a run's energy, but that of the next charge with a weakly bound carrier added.", "The functionals r²SCAN+rVV10 and HSE06 agree that this defect can turn positive (a donor level), and that it is stable at a charge of +2, +1 and 0. A level counts here however deep it is, and needn't dope the crystal. Further charges may be stable in each. The one level that can be compared is (+2/+1): r²SCAN+rVV10 and HSE06 put it 73% and 84% of the way up their gaps, and differ by 11% of the gap. Levels that aren't settled in r²SCAN+rVV10 or HSE06 are left out of this comparison, and the functionals may differ more on those. These results aren't independent: the hybrid starts from r²SCAN+rVV10's structures and spins and tries no other charge, and r²SCAN+rVV10 takes HSE06's band edges. The defect wasn't calculated in DD-RSH-CAM.", "Across a series of dopants on Ge's site in this crystal, r²SCAN+rVV10 and HSE06 agree on the trend of the levels that both give as values. Among 13 dopants, 33 pairs of those levels have the same charges and lie at least 5% of the gap apart in some functional, and both put 33 of these pairs in the same order. That leaves out any level that one of them doesn't settle, on which they may agree less. On whether a dopant can turn positive, negative, both or neither anywhere in the gap, they agree for 17 of the 21 whose stable charges both give. DD-RSH-CAM has too few of those levels to be compared.", "The remaining notes are on the crystal's structure and ground state.", "The crystal lies 24 meV per atom above another structure of this formula, one from Alexandria in space group R-3m, whose strongest bonds, judged by their lengths, form layers."]}, "run_times": {"this_property": ["Our DFT code, r²SCAN single point, 2 runs (2 atoms): 4 s (9×9×9 k-mesh) and 7 s (196 k-points) on 4 vCPUs (Intel Xeon).", "Our DFT code, r²SCAN single point with band energies, 4 runs (2 atoms): from 4 s (432 k-points, bands at 45 k-points) to 12 s (432 k-points, bands at 249 k-points) on 4 vCPUs, summing to 24 s.", "Our DFT code, HSE06 single point with band energies (2 atoms, 7×7×7 k-mesh, bands at 8 k-points): 24 s on 16 vCPUs (AMD EPYC).", "Our DFT code, r²SCAN DFPT Γ-point phonons, permittivity and Born charges with their ground state (2 atoms, 9×9×9 k-mesh, 18×18×18 k-mesh for the density and further k-points of its own for the field's response): 2.0 min on 4 vCPUs (AMD EPYC).", "pydefect, finite-size charge corrections, 13 runs: 1 to 3 s each on 4 vCPUs (AMD EPYC), summing to 24 s.", "Its runs, timed or not, include those on the perfect crystal, and any on an element, but not those behind its hull of competing phases."]}}